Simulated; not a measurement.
{"formula": "Tl2HgVCl6", "space_group": "I4/m", "property": "magnetic ground state among collinear orders", "method": {"name": "r²SCAN+U+rVV10 (U = 1 eV on V)", "program": "dft", "known_error": "On oxides and halides with a U in our tests, it told rightly whether a magnet has a net moment or is an antiferromagnet in 158 of 184, missed measured ordered moments by 0.3 μB on average, and gave an order to 10 of 11 that really have none. Its competing phases and elements may have used any of our builds. Put on one zero, their energies agreed within 0.13 meV per atom in nine of ten, but about one magnetic run in fifty ended in another state."}, "notes": ["The moments are spins alone, and a site's is that within a sphere whose radius is about 0.4 of its atom's shortest bond.", "The values with spin–orbit coupling rest on a further run, with no atom moved and the spins started along c. All the others leave it out.", "In our tests on five chlorides and bromides, the gap in r²SCAN with a U was up to 1.5 eV too narrow."], "caution": "Some of these results are doubtful; see the notes after them.", "structure": {"cell": {"a": 6.943, "c": 10.622}, "sites": [["Tl", "4d", 0, 0.5, 0.25], ["Hg", "2a", 0, 0, 0], ["V", "2b", 0, 0, 0.5], ["Cl", "4e", 0, 0, 0.2639], ["Cl", "8h", 0.1918, 0.3214, 0]], "relaxed_in": "r²SCAN+U+rVV10 (U = 1 eV on V)", "starting_structure": "a calculated one from the Alexandria database"}, "values": {"magnetic_order": "ferromagnetic", "kind_of_order_is_decided_in_this_method": true, "net_moment_μB_per_formula_unit": 3.0, "magnetisation_T": 0.14, "site_moments_μB": {"V": 2.46}, "with_spin_orbit": {"sizes_of_spin_moments_μB": {"V": 2.46}, "net_spin_moment_μB_per_formula_unit": 3.0}, "without_it_on_the_same_k_points": {"sizes_of_spin_moments_μB": {"V": 2.46}, "net_spin_moment_μB_per_formula_unit": 3.0}, "list_of_orders": [{"order": "parallel spins", "energy_meV_per_magnetic_atom": 0}, {"order": "spins opposed in all of the V–V pairs at 6.94 Å and half at 7.23 Å", "energy_meV_per_magnetic_atom": 2.0}, {"order": "spins opposed in none of the V–V pairs at 6.94 Å and all at 7.23 Å", "energy_meV_per_magnetic_atom": 2.2}]}, "ground_state": {"method": "r²SCAN+U+rVV10", "program": "dft", "energy_above_hull_meV_per_atom": 59}, "notes_on_the_results": {"notes": ["By their coarse meshes of k-points, the list's energies can be several meV off.", "The crystal's relaxation moved far from the starting structure.", "The crystal's relaxation began in space group R3 with 10 atoms in the primitive cell, and didn't keep that symmetry, though it ended within 0.03 Å of some that it had lacked.", "This is the lowest state found from 14 collinear starts. The list's distances and energies, per V, are from rougher runs with fewer k-points, on one structure close to the final one. With the two compared states relaxed and with the full k-points, the best other state lies 1.9 meV per V higher."]}}